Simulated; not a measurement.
{"formula": "Ga2V2O7", "space_group": "C2/c", "property": "dielectric response", "method": {"name": "r²SCAN+U (U = 1 eV on V) finite displacements for the vibrations and the Born charges, by forces and Berry phases, and HSE06 perturbation theory for the electronic permittivity, at 0 K, in its magnetic order", "program": "dft", "known_error": "In our tests of this method on magnetic insulators in which HSE06 gave a value, most of them with a U, the electronic permittivity was typically 5% from the measured one (12 crystals, whose mean errors reached 10%), and the static one typically 7% (15, many measured at room temperature, whose mean errors reached 21%)."}, "notes": ["Perturbation theory here doesn't take r²SCAN with spin, so the electronic permittivity is HSE06's, on the same structure.", "The indices and the reflectance, at normal incidence, hold well below the gap and above the vibrations, and the polarisability is by Clausius and Mossotti's relation. A single permittivity is a mean over directions, and the single index and the reflectance follow from the mean electronic permittivity. The principal indices are listed lowest first, and the birefringence is their spread.", "Tensors have x along a and y in the plane of a and b, and a Born tensor is that of the atom at its site's listed position, with a row for each direction of the field. An element's sites are numbered in the structure's order.", "The listed frequencies are harmonic, at Γ and transverse, with each degenerate set given once. Stability away from Γ wasn't calculated.", "The remaining notes are on the crystal's structure and ground state.", "r²SCAN+U can choose the wrong magnetic order, or give one to a crystal that really has none.", "A U can give moments to a compound with one d electron that really has none, as it does the metal SrVO₃, and VO₂, whose ions really pair."], "caution": "Some of these results are doubtful; see the notes after them.", "structure": {"cell": {"a": 6.426, "b": 8.319, "c": 10.155, "beta": 105.02}, "sites": [["Ga", "8f", 0.0394, 0.1777, 0.4899], ["V", "8f", 0.2394, 0.4756, 0.1973], ["O", "4e", 0, 0.4998, 0.25], ["O", "8f", 0.053, 0.0263, 0.6313], ["O", "8f", 0.1882, 0.2969, 0.1085], ["O", "8f", 0.2231, 0.3423, 0.5915]], "relaxed_in": "r²SCAN+U (U = 1 eV on V)", "starting_structure": "a calculated one from the Alexandria database"}, "values": {"static_permittivity": 16.4, "electronic_permittivity": 4.48, "ionic_permittivity": 11.9, "refractive_index": 2.12, "principal_refractive_indices": [2.026, 2.027, 2.287], "birefringence": 0.261, "reflectance_below_the_gap": 0.128, "electronic_polarisability_Å3_per_formula_unit": 16.8, "static_permittivity_tensor": [[15.3, 0, -7.8], [0, 12.0, 0], [-7.8, 0, 22.0]], "electronic_permittivity_tensor": [[4.92, 0, -0.5], [0, 4.11, 0], [-0.5, 0, 4.42]], "born_charges_e": [{"site": "Ga", "mean": 3.56, "tensor": [[2.76, 0.34, -0.59], [-0.3, 3.77, 0.03], [0.23, -0.1, 4.14]]}, {"site": "V", "mean": 3.74, "tensor": [[2.34, -0.64, -0.15], [-0.27, 4.38, 0.33], [0.6, 0.77, 4.48]]}, {"site": "O1", "mean": -0.13, "tensor": [[1.12, 0, -0.5], [0, -0.97, 0], [-0.82, 0, -0.52]]}, {"site": "O2", "mean": -2.49, "tensor": [[-2.9, -0.48, -1.69], [-0.09, -1.72, -0.01], [-0.22, 0.34, -2.86]]}, {"site": "O3", "mean": -2.33, "tensor": [[-1.05, 1.67, 1.37], [-0.43, -3.11, -1.3], [-0.33, -2.27, -2.82]]}, {"site": "O4", "mean": -2.41, "tensor": [[-1.71, 1.16, 1.31], [0.11, -2.83, -1.25], [0.13, -1.61, -2.68]]}], "infrared_active_frequencies_cm-1": [61, 78, 116, 137, 164, 186, 193, 222, 232, 275, 296, 321, 335, 352, 379, 381, 411, 425, 441, 468, 480, 538, 545, 575, 603, 603, 697, 708, 782, 855], "permittivity_that_each_adds": [1.34, 0.24, 0.01, 0.61, 2.92, 0.04, 0.44, 1.01, 0.17, 0.3, 0.0, 0.01, 0.4, 0.01, 0.09, 0.23, 0.24, 0.86, 0.07, 0.06, 0.0, 0.37, 0.66, 0.32, 0.72, 0.09, 0.05, 0.29, 0.2, 0.16], "other_optical_frequencies_cm-1": [83, 103, 105, 154, 164, 171, 180, 196, 200, 212, 245, 282, 308, 317, 335, 337, 348, 366, 373, 388, 407, 462, 487, 491, 559, 578, 630, 702, 710, 775, 787, 867, 890], "highest_polar_longitudinal_frequency_cm-1": 958}, "ground_state": {"method": "r²SCAN+U", "program": "dft", "energy_above_hull_meV_per_atom": 77, "magnetic_order": "ferromagnetic", "kind_of_order_is_decided_in_this_method": false}, "notes_on_the_results": {"notes": ["For one entry of the Born tensor of the site O1, r²SCAN+U gives 1.12 e and HSE06 gives −3.44 e. So large a difference is rare in our runs, and either calculation's Born charges may be far off, as may any figure that rests on them.", "Of the 11.9 that the ions add to the mean permittivity, 2.92 comes from the vibration at 164 cm⁻¹ (kinetic energy 80% O and 11% V), 1.34 from that at 61 cm⁻¹ (49% Ga, 38% O and 13% V) and 1.01 from that at 222 cm⁻¹ (69% O and 28% Ga). The polar vibrations' mean frequency, weighted by what each adds and taken over inverse squares, is 140 cm⁻¹.", "The lowest optical vibration's kinetic energy is 49% Ga, 38% O and 13% V, and the highest one's 84% O and 16% V.", "Where the gap without exact exchange is narrow or closed, as it is here, HSE06's electronic permittivity can be far off.", "The structure's symmetry forbids piezoelectricity.", "For comparison, the crystal was relaxed again and calculated wholly in PBEsol, with a U of 2.4 eV on V. Its volume there is 0.3% smaller. That gives a mean electronic permittivity of 6.38 and a static one of 22.7, with the lowest vibration at 53 cm⁻¹. That relaxation, and any run in PBEsol with phonons or Berry phases, count in this record's times, but not in its values.", "The remaining notes are on the crystal's structure and ground state.", "The magnetic order is undecided, since the lowest states are too close to rank with confidence.", "The gap depends on the order: in r²SCAN+U and on the same k-points, another state, with opposed spins and no net moment, has a gap that is 0.25 eV wider."]}, "run_times": {"this_property": ["r²SCAN+U finite-difference Γ-point phonons with their ground state (22 atoms, 96 k-points, spin-polarised): 25 min on 16 vCPUs (AMD EPYC).", "r²SCAN+U single point with Berry-phase polarisation, 35 runs (22 atoms, 196 k-points, spin-polarised): 2.5 to 6.1 min each on 16 vCPUs (AMD EPYC), summing to 2.6 h.", "HSE06 single point (22 atoms, 32 k-points, spin-polarised): 4.7 min on 16 vCPUs (AMD EPYC).", "HSE06 DFPT permittivity and Born charges with their ground state (22 atoms, 32 k-points, spin-polarised): 51 min on 32 vCPUs (AMD EPYC).", "PBEsol+U single point, 4 runs (22 atoms, spin-polarised): from 9 s (24 k-points, light settings) to 17 s (45 k-points) on 4 vCPUs (AMD EPYC), summing to 52 s.", "PBEsol+U single point, 2 runs (22 atoms, spin-polarised): 17 s (144 k-points) and 20 s (192 k-points) on 16 vCPUs (AMD EPYC).", "PBEsol+U search for the lowest filling of the orbitals, 2 runs (22 atoms, 12 k-points, spin-polarised, light settings): 10 to 85 s each on 4 vCPUs (AMD EPYC).", "PBEsol+U relaxation (22 atoms, 72 k-points, spin-polarised, 7 steps): 25 s on 16 vCPUs (AMD EPYC).", "PBEsol+U single point with band energies, 2 runs (22 atoms, 144 k-points, spin-polarised): 18 s (bands at 32 k-points) and 29 s (bands at 166 k-points) on 16 vCPUs (AMD EPYC).", "PBEsol+U DFPT Γ-point phonons, permittivity and Born charges with their ground state (22 atoms, 96 k-points, 256-point k-mesh for the field's response in a reduced basis, spin-polarised): 39 min on 16 vCPUs (AMD EPYC).", "Together these used 88 vCPU-hours."]}}